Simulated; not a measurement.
{"formula": "C21H13CdNO4", "space_group": "P-1", "property": "Bader charges", "method": {"name": "r²SCAN+rVV10, with Bader's analysis of the density", "program": "our DFT code", "known_error": "In our tests on over 100 crystals, our DFT code's and VASP's mean charges of an element differed by 0.01 e in the median, and by about 0.3 e at most, in perchlorates, where our DFT code's match a calculation with all the electrons."}, "notes": ["Sites are numbered by element in the order of the structure's list, and are given only where an element's atoms differ by 0.05 e or more.", "A Bader charge is not an oxidation state: in a salt it's usually smaller, and in an alloy it also counts how the atoms share the space.", "Our own script averages the atoms' charges, and gives any maximum of the density on a bond between two like atoms of a non-metal or metalloid to those atoms.", "The remaining notes are on the crystal's structure and ground state.", "The gap in r²SCAN+rVV10 is typically 20 to 30% too narrow, by our tests."], "structure": {"cell": {"a": 7.675, "b": 10.469, "c": 11.573, "alpha": 111.43, "beta": 94.89, "gamma": 106.32}, "sites": [["N", "2i", 0.1622, 0.3448, 0.1148], ["H", "2i", 0.0319, 0.327, 0.3797], ["H", "2i", 0.0654, 0.4766, 0.2534], ["H", "2i", 0.1093, 0.0973, 0.2994], ["H", "2i", 0.1701, 0.2544, 0.718], ["H", "2i", 0.209, 0.9236, 0.1279], ["H", "2i", 0.2861, 0.2551, 0.9052], ["H", "2i", 0.317, 0.8608, 0.9281], ["H", "2i", 0.3002, 0.7251, 0.7247], ["H", "2i", 0.3776, 0.1502, 0.5907], ["H", "2i", 0.3605, 0.0296, 0.8175], ["H", "2i", 0.3636, 0.7241, 0.517], ["H", "2i", 0.4176, 0.9618, 0.3989], ["H", "2i", 0.4781, 0.6183, 0.3228], ["Cd", "2i", 0.2576, 0.5198, 0.0392], ["C", "2i", 0.0509, 0.1654, 0.6512], ["C", "2i", 0.0786, 0.0581, 0.5446], ["C", "2i", 0.079, 0.2915, 0.2914], ["C", "2i", 0.0998, 0.3773, 0.221], ["C", "2i", 0.1224, 0.1662, 0.2476], ["C", "2i", 0.126, 0.8418, 0.33], ["C", "2i", 0.1586, 0.7267, 0.2201], ["C", "2i", 0.1841, 0.1254, 0.1325], ["C", "2i", 0.2039, 0.2193, 0.0676], ["C", "2i", 0.2263, 0.9959, 0.0793], ["C", "2i", 0.2584, 0.0627, 0.5225], ["C", "2i", 0.281, 0.9579, 0.4177], ["C", "2i", 0.2683, 0.1823, 0.9534], ["C", "2i", 0.2868, 0.9613, 0.9673], ["C", "2i", 0.309, 0.0559, 0.9047], ["C", "2i", 0.3678, 0.5508, 0.8345], ["C", "2i", 0.3615, 0.6497, 0.6665], ["C", "2i", 0.3968, 0.6489, 0.5522], ["C", "2i", 0.4067, 0.5516, 0.7113], ["C", "2i", 0.4778, 0.5499, 0.4777], ["C", "2i", 0.4853, 0.4542, 0.6403], ["O", "2i", 0.0245, 0.6323, 0.1317], ["O", "2i", 0.2824, 0.6302, 0.8955], ["O", "2i", 0.324, 0.7265, 0.2213], ["O", "2i", 0.4181, 0.4647, 0.8739]], "relaxed_in": "r²SCAN+rVV10", "starting_structure": "a measured one from the Crystallography Open Database"}, "values": {"mean_charges_e": {"N": -1.32, "H": 0.08, "Cd": 1.38, "C": 0.19, "O": -1.25}, "charges_of_unlike_sites_e": {"H1": 0.06, "H2": 0.09, "H3": 0.08, "H4": 0.1, "H5": 0.06, "H6": 0.08, "H7": 0.11, "H8": 0.07, "H9": 0.08, "H10": 0.05, "H11": 0.05, "H12": 0.08, "H13": 0.1, "C1": -0.04, "C2": -0.02, "C3": -0.01, "C4": 0.6, "C5": -0.02, "C6": -0.04, "C7": 1.69, "C8": 0.0, "C9": 0.47, "C10": -0.03, "C11": -0.05, "C12": -0.05, "C13": -0.03, "C14": -0.02, "C15": -0.03, "C16": 1.67, "C17": -0.03, "C18": -0.04, "C19": -0.02, "C20": -0.01, "C21": -0.04}, "mean_basin_volumes_Å3": {"N": 13.0, "H": 6.3, "Cd": 15.0, "C": 10.2, "O": 15.7}}, "ground_state": {"method": "r²SCAN+rVV10", "program": "our DFT code", "energy_above_hull_meV_per_atom": 168, "magnetic_order": "none"}, "notes_on_the_results": {"notes": ["The basins leave out 4% of the cell, where the density is under 0.001 electrons per bohr³."]}, "run_times": {"this_property": ["Our DFT code, r²SCAN+rVV10 single point with Bader charges (80 atoms, 60 k-points): 64 s on 16 vCPUs (AMD EPYC)."]}}